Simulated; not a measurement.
{"material": "amorphous Ti₀.₈Hf₀.₂O₁.₂₂N₀.₅₂ on Si", "family": "amorphous insulators on silicon, germanium and other cubic channels", "design": {"channel": "Si", "host": "Ti", "guest": "Hf", "share": 0.2, "nitrogen": 0.3}, "what": "one periodic stack of amorphous Ti₀.₈Hf₀.₂O₁.₂₂N₀.₅₂ and Si(001), with two interfaces", "formula": "Hf9Ti36N28O64Si88", "method": "A stack is periodic, with two abrupt interfaces on Si(001), and has no native oxide, interlayer, hydrogen or fixed charge. The insulator has just enough extra anions to take the electrons of the faces' cut bonds. The insulator was melted and quenched between the faces by the learned potential PET-MAD, with every mass set to 25 u, under restraints that keep the channel whole, its back bonds free of anions, the anions apart and the film unpolarised. Then r²SCAN relaxed it for up to about eight steps at one k-point, with the channel's inner planes held, and lined up the two sides by the potentials at their atoms. The insulator's edges are medians over 5 cells of the glass alone, which PET-MAD quenched and r²SCAN relaxed. They are from PBE0 with 1/ε∞ of exact exchange, in one snapshot of PET-MAD's zero-point and 300 K vibrations. The channel's edges are HSE06's at r²SCAN's lattice, with the valence edge raised as spin–orbit coupling raises r²SCAN's. The code is our DFT code, but for the channel's lattice and spin–orbit shift and the glass's ε∞, which are VASP's.", "check_against_measurements": {"summary": "This method failed its check, against internal photoemission from one group on 12 channels and photoemission from seven groups on silicon. Between channels, a change in the insulator's conduction edge over the channel's valence edge was 0.68 eV off (root mean square), where 0.5 was allowed and predicting no change gives 0.70. A change of insulator was 0.69 eV off for electrons, against 0.64, and 0.87 for holes, against 0.92. Without silica, both were about twice as far off as predicting no change. Against internal photoemission, the conduction edges of insulators other than silica lay 0.5 eV too low on silicon, on average, and 0.5 eV too high on germanium. Barriers for holes were 0.7 eV too high on average, and Al₂O₃'s and HfO₂'s on silicon 0.9 to 2.3 eV too high. Nine of the alloy channels weren't compared, SiGe among them. The channel's gap, which the barrier for electrons subtracts, is unchecked, as are the density, the permittivity and the bonds.", "properties": {}}, "caveats": ["The potential feels no long-range field, and it sets where the ions near the interface end up, and so the interface's dipole. Melting eight pairs again in r²SCAN moved their mean barriers by up to 0.7 eV, and the standard errors leave that out.", "A stack has a gap if r²SCAN gives it over 0.3 eV at its one k-point. The others are averaged in, and the mean is unsound if they are the majority.", "By our own rule, a cell is partly crystallised if its cations' strongest Bragg peak is over half a perfect crystal's. Glassy ones have 0.15 to 0.4 of it, and some lie between.", "The hybrid's gaps of these glasses can miss those of real films by about 2 eV either way. Silica's is 9.9 eV against a measured 8.9 (Afanas'ev and Stesmans, 2000)."], "against_photoemission": "This very pair wasn't compared. In the check's TiO₂ on Si, the barrier for holes is 1.13 eV above one group's measured value. Nitrogen moves the valence edge, and this design may miss by another amount.", "this_stack": {"electron_barrier_ev": null, "hole_barrier_ev": null, "r2scan_gap_at_one_k_point_ev": 0.17}, "mean_of_all_stacks": {"electron_barrier_ev": null, "hole_barrier_ev": null, "percent_with_a_gap": 30.0}, "partly_crystallised": false, "strongest_bragg_peak_of_the_cations": 0.209, "mean_atom_of_the_channel_faces": {"bonds_to_insulator_anions": 2.0, "bonds_to_insulator_cations": 0.125, "bonds_along_the_face": 0.0, "share_with_under_four_bonds": 0.0}, "largest_force_left_ev_angstrom": 0.117, "quench_ps": 14.1, "structure_from_learned_potential": {"lattice_angstrom": [[10.88, 0.0, 0.0], [0.0, 10.88, 0.0], [0.0, 0.0, 30.003]], "sites_fractional": [["Si", 0.9635, 0.9846, 0.457], ["Si", 0.2575, 0.2726, 0.4484], ["Si", 0.9635, 0.4756, 0.4527], ["Si", 0.2734, 0.7729, 0.4548], ["Si", 0.4764, 0.9871, 0.4555], ["Si", 0.7593, 0.2726, 0.4497], ["Si", 0.4714, 0.4724, 0.4512], ["Si", 0.7495, 0.7802, 0.4619], ["Si", 0.1136, 0.3803, 0.4061], ["Si", 0.3693, 0.1248, 0.408], ["Si", 0.118, 0.8769, 0.4132], ["Si", 0.3711, 0.6247, 0.4089], ["Si", 0.6154, 0.3737, 0.4051], ["Si", 0.8667, 0.1238, 0.4077], ["Si", 0.6186, 0.8789, 0.41], ["Si", 0.8552, 0.6269, 0.4131], ["Si", 0.9967, 0.2461, 0.3625], ["Si", 0.2437, 0.997, 0.3641], ["Si", 0.995, 0.7461, 0.3666], ["Si", 0.2459, 0.5021, 0.3626], ["Si", 0.4967, 0.2435, 0.3616], ["Si", 0.7449, 0.998, 0.3627], ["Si", 0.4996, 0.7487, 0.3639], ["Si", 0.745, 0.5013, 0.363], ["Si", 0.125, 0.125, 0.3173], ["Si", 0.375, 0.375, 0.3173], ["Si", 0.125, 0.625, 0.3173], ["Si", 0.375, 0.875, 0.3173], ["Si", 0.625, 0.125, 0.3173], ["Si", 0.875, 0.375, 0.3173], ["Si", 0.625, 0.625, 0.3173], ["Si", 0.875, 0.875, 0.3173], ["Si", 0.0, 0.0, 0.272], ["Si", 0.25, 0.25, 0.272], ["Si", 0.0, 0.5, 0.272], ["Si", 0.25, 0.75, 0.272], ["Si", 0.5, 0.0, 0.272], ["Si", 0.75, 0.25, 0.272], ["Si", 0.5, 0.5, 0.272], ["Si", 0.75, 0.75, 0.272], ["Si", 0.125, 0.375, 0.2266], ["Si", 0.375, 0.125, 0.2266], ["Si", 0.125, 0.875, 0.2266], ["Si", 0.375, 0.625, 0.2266], ["Si", 0.625, 0.375, 0.2266], ["Si", 0.875, 0.125, 0.2266], ["Si", 0.625, 0.875, 0.2266], ["Si", 0.875, 0.625, 0.2266], ["Si", 0.0, 0.25, 0.1813], ["Si", 0.25, 0.0, 0.1813], ["Si", 0.0, 0.75, 0.1813], ["Si", 0.25, 0.5, 0.1813], ["Si", 0.5, 0.25, 0.1813], ["Si", 0.75, 0.0, 0.1813], ["Si", 0.5, 0.75, 0.1813], ["Si", 0.75, 0.5, 0.1813], ["Si", 0.125, 0.125, 0.136], ["Si", 0.375, 0.375, 0.136], ["Si", 0.125, 0.625, 0.136], ["Si", 0.375, 0.875, 0.136], ["Si", 0.625, 0.125, 0.136], ["Si", 0.875, 0.375, 0.136], ["Si", 0.625, 0.625, 0.136], ["Si", 0.875, 0.875, 0.136], ["Si", 0.0014, 0.9957, 0.0872], ["Si", 0.2517, 0.2516, 0.0903], ["Si", 0.9973, 0.4965, 0.0877], ["Si", 0.2433, 0.7583, 0.0913], ["Si", 0.5014, 0.9945, 0.0899], ["Si", 0.7614, 0.242, 0.0899], ["Si", 0.5003, 0.4956, 0.0904], ["Si", 0.7492, 0.752, 0.0903], ["Si", 0.1267, 0.368, 0.0421], ["Si", 0.3781, 0.1238, 0.0465], ["Si", 0.131, 0.8779, 0.0387], ["Si", 0.3627, 0.6251, 0.0508], ["Si", 0.6386, 0.3699, 0.0473], ["Si", 0.878, 0.1165, 0.0389], ["Si", 0.6209, 0.866, 0.0423], ["Si", 0.8648, 0.6254, 0.0435], ["Si", 0.0366, 0.2149, 0.9941], ["Si", 0.2528, 0.0263, 0.9928], ["Si", 0.0077, 0.73, 0.9982], ["Si", 0.2231, 0.53, 0.0008], ["Si", 0.5246, 0.233, 0.0048], ["Si", 0.7208, 0.0104, 0.9944], ["Si", 0.5027, 0.7147, 0.0023], ["Si", 0.7169, 0.5191, 0.9974], ["N", 0.293, 0.1544, 0.6487], ["Ti", 0.6145, 0.9164, 0.6862], ["O", 0.5018, 0.5203, 0.8884], ["O", 0.7572, 0.4343, 0.5577], ["O", 0.8291, 0.9694, 0.857], ["N", 0.9183, 0.0852, 0.6804], ["N", 0.8875, 0.2894, 0.8504], ["Hf", 0.019, 0.659, 0.7094], ["N", 0.8758, 0.8951, 0.6045], ["Ti", 0.2708, 0.8482, 0.5555], ["O", 0.7566, 0.8042, 0.7014], ["O", 0.2167, 0.7419, 0.9092], ["O", 0.6284, 0.5144, 0.7226], ["N", 0.7398, 0.1765, 0.5825], ["N", 0.1071, 0.6168, 0.9785], ["Ti", 0.0787, 0.3561, 0.757], ["O", 0.7646, 0.9487, 0.9481], ["O", 0.1055, 0.7707, 0.5718], ["N", 0.3348, 0.9982, 0.9429], ["O", 0.6005, 0.356, 0.7942], ["Ti", 0.3728, 0.2722, 0.6074], ["N", 0.1317, 0.5209, 0.7462], ["O", 0.3633, 0.547, 0.7237], ["Hf", 0.0918, 0.1664, 0.663], ["O", 0.9939, 0.0531, 0.5042], ["O", 0.7815, 0.3878, 0.6423], ["Ti", 0.8141, 0.5701, 0.8972], ["N", 0.5745, 0.5814, 0.9843], ["O", 0.9303, 0.0782, 0.7624], ["O", 0.0006, 0.2838, 0.5532], ["O", 0.1841, 0.205, 0.488], ["O", 0.541, 0.583, 0.5845], ["N", 0.0419, 0.0684, 0.6038], ["O", 0.8523, 0.5997, 0.7547], ["O", 0.6369, 0.8403, 0.6289], ["Ti", 0.2204, 0.0781, 0.9023], ["O", 0.4389, 0.3094, 0.7258], ["Ti", 0.117, 0.1289, 0.5373], ["Hf", 0.6736, 0.9725, 0.8121], ["N", 0.273, 0.7818, 0.7615], ["Ti", 0.2653, 0.5988, 0.7783], ["O", 0.2316, 0.7279, 0.5055], ["O", 0.4923, 0.2979, 0.5515], ["O", 0.6353, 0.255, 0.8845], ["Ti", 0.7904, 0.1284, 0.7256], ["Ti", 0.5828, 0.1523, 0.5463], ["O", 0.3145, 0.5023, 0.9587], ["O", 0.6099, 0.1143, 0.9783], ["Ti", 0.8356, 0.2978, 0.5366], ["O", 0.6826, 0.764, 0.5101], ["Ti", 0.0695, 0.6633, 0.9168], ["N", 0.4757, 0.3014, 0.957], ["Ti", 0.3932, 0.0301, 0.8302], ["N", 0.8818, 0.5925, 0.667], ["Ti", 0.9925, 0.942, 0.7201], ["N", 0.5527, 0.5179, 0.4953], ["Ti", 0.2437, 0.4806, 0.6891], ["O", 0.6986, 0.0757, 0.6617], ["O", 0.9329, 0.7227, 0.8605], ["N", 0.006, 0.8004, 0.7638], ["Ti", 0.8855, 0.7204, 0.8007], ["O", 0.5258, 0.2968, 0.6381], ["O", 0.1714, 0.6654, 0.8242], ["N", 0.1815, 0.2586, 0.7206], ["O", 0.9865, 0.5162, 0.8977], ["O", 0.0598, 0.1351, 0.8844], ["O", 0.3612, 0.3731, 0.4641], ["Hf", 0.9333, 0.1103, 0.8318], ["O", 0.2481, 0.9009, 0.618], ["Ti", 0.3572, 0.1749, 0.7128], ["Ti", 0.2709, 0.3179, 0.8384], ["O", 0.2275, 0.2504, 0.571], ["O", 0.7739, 0.4843, 0.9486], ["O", 0.7047, 0.2206, 0.4987], ["Ti", 0.8262, 0.8377, 0.905], ["O", 0.4363, 0.7765, 0.9598], ["O", 0.4733, 0.0896, 0.5909], ["Ti", 0.851, 0.5229, 0.6089], ["O", 0.5354, 0.6077, 0.7952], ["N", 0.5214, 0.7948, 0.7174], ["Ti", 0.1238, 0.3815, 0.5877], ["N", 0.1469, 0.1238, 0.9695], ["Ti", 0.3744, 0.0107, 0.6326], ["O", 0.2939, 0.4032, 0.6327], ["Ti", 0.4978, 0.4418, 0.7626], ["O", 0.2274, 0.9965, 0.5367], ["Ti", 0.5775, 0.4559, 0.5477], ["O", 0.0925, 0.998, 0.809], ["O", 0.2155, 0.5033, 0.555], ["O", 0.5514, 0.0257, 0.8634], ["Ti", 0.1101, 0.616, 0.5393], ["O", 0.1402, 0.0171, 0.7126], ["O", 0.3779, 0.8769, 0.4682], ["Hf", 0.6005, 0.7471, 0.57], ["O", 0.9658, 0.2931, 0.9558], ["Hf", 0.6505, 0.6905, 0.7485], ["O", 0.0601, 0.3381, 0.6422], ["O", 0.7728, 0.6656, 0.5946], ["O", 0.4952, 0.9254, 0.7927], ["Hf", 0.5093, 0.1553, 0.9125], ["N", 0.3286, 0.0875, 0.7708], ["O", 0.533, 0.0457, 0.5012], ["O", 0.16, 0.6041, 0.6672], ["Ti", 0.0535, 0.8892, 0.6144], ["O", 0.8651, 0.8755, 0.4688], ["N", 0.0026, 0.8213, 0.6714], ["Ti", 0.5743, 0.6457, 0.8578], ["O", 0.4664, 0.7644, 0.8686], ["N", 0.7112, 0.7136, 0.8975], ["N", 0.1255, 0.2587, 0.8073], ["Hf", 0.7962, 0.4472, 0.708], ["Ti", 0.7208, 0.3123, 0.8387], ["N", 0.35, 0.177, 0.8705], ["O", 0.4337, 0.825, 0.564], ["O", 0.1966, 0.382, 0.8838], ["Ti", 0.3536, 0.8309, 0.9097], ["Ti", 0.8205, 0.7703, 0.6449], ["O", 0.9205, 0.3405, 0.7388], ["Ti", 0.1638, 0.8272, 0.8056], ["O", 0.7089, 0.2712, 0.7081], ["N", 0.4449, 0.0076, 0.6907], ["N", 0.7297, 0.7882, 0.8007], ["Ti", 0.6757, 0.2427, 0.6437], ["O", 0.7435, 0.1494, 0.8048], ["O", 0.3435, 0.4446, 0.8028], ["N", 0.8711, 0.3622, 0.4747], ["O", 0.7354, 0.4989, 0.8516], ["Ti", 0.8583, 0.0591, 0.6171], ["Ti", 0.4015, 0.8936, 0.7418], ["O", 0.0303, 0.5604, 0.4908], ["O", 0.6846, 0.0014, 0.7419], ["N", 0.9516, 0.7672, 0.9449], ["Ti", 0.1604, 0.1129, 0.7704], ["Hf", 0.0193, 0.328, 0.895], ["O", 0.0006, 0.5234, 0.5811], ["Ti", 0.4727, 0.4734, 0.9455], ["N", 0.2731, 0.9411, 0.8588]]}, "structure_after_r2scan": {"lattice_angstrom": [[10.88, 0.0, 0.0], [0.0, 10.88, 0.0], [0.0, 0.0, 30.003]], "sites_fractional": [["Si", 0.9725, 0.9867, 0.4566], ["Si", 0.2673, 0.2777, 0.4487], ["Si", 0.9743, 0.4812, 0.4525], ["Si", 0.2794, 0.7784, 0.4535], ["Si", 0.484, 0.9915, 0.4552], ["Si", 0.7688, 0.2773, 0.4492], ["Si", 0.4791, 0.4762, 0.4512], ["Si", 0.7593, 0.7835, 0.462], ["Si", 0.1206, 0.3821, 0.4065], ["Si", 0.3745, 0.1277, 0.4084], ["Si", 0.1228, 0.8795, 0.4124], ["Si", 0.3757, 0.6273, 0.4093], ["Si", 0.6208, 0.3762, 0.4054], ["Si", 0.8725, 0.1255, 0.4082], ["Si", 0.6242, 0.88, 0.4108], ["Si", 0.8608, 0.6298, 0.4136], ["Si", 0.0005, 0.2492, 0.3626], ["Si", 0.2478, 0.0004, 0.3638], ["Si", 0.9975, 0.7484, 0.3661], ["Si", 0.2499, 0.5048, 0.3624], ["Si", 0.5003, 0.2466, 0.3616], ["Si", 0.7482, 0.0002, 0.3629], ["Si", 0.5028, 0.7512, 0.3639], ["Si", 0.7491, 0.5042, 0.363], ["Si", 0.125, 0.125, 0.3173], ["Si", 0.375, 0.375, 0.3173], ["Si", 0.125, 0.625, 0.3173], ["Si", 0.375, 0.875, 0.3173], ["Si", 0.625, 0.125, 0.3173], ["Si", 0.875, 0.375, 0.3173], ["Si", 0.625, 0.625, 0.3173], ["Si", 0.875, 0.875, 0.3173], ["Si", 0.0, 0.0, 0.272], ["Si", 0.25, 0.25, 0.272], ["Si", 0.0, 0.5, 0.272], ["Si", 0.25, 0.75, 0.272], ["Si", 0.5, 0.0, 0.272], ["Si", 0.75, 0.25, 0.272], ["Si", 0.5, 0.5, 0.272], ["Si", 0.75, 0.75, 0.272], ["Si", 0.125, 0.375, 0.2266], ["Si", 0.375, 0.125, 0.2266], ["Si", 0.125, 0.875, 0.2266], ["Si", 0.375, 0.625, 0.2266], ["Si", 0.625, 0.375, 0.2266], ["Si", 0.875, 0.125, 0.2266], ["Si", 0.625, 0.875, 0.2266], ["Si", 0.875, 0.625, 0.2266], ["Si", 0.0, 0.25, 0.1813], ["Si", 0.25, 0.0, 0.1813], ["Si", 0.0, 0.75, 0.1813], ["Si", 0.25, 0.5, 0.1813], ["Si", 0.5, 0.25, 0.1813], ["Si", 0.75, 0.0, 0.1813], ["Si", 0.5, 0.75, 0.1813], ["Si", 0.75, 0.5, 0.1813], ["Si", 0.125, 0.125, 0.136], ["Si", 0.375, 0.375, 0.136], ["Si", 0.125, 0.625, 0.136], ["Si", 0.375, 0.875, 0.136], ["Si", 0.625, 0.125, 0.136], ["Si", 0.875, 0.375, 0.136], ["Si", 0.625, 0.625, 0.136], ["Si", 0.875, 0.875, 0.136], ["Si", 0.002, 0.9964, 0.0879], ["Si", 0.2521, 0.2513, 0.0898], ["Si", 0.9993, 0.4961, 0.0885], ["Si", 0.2443, 0.7578, 0.0916], ["Si", 0.5022, 0.995, 0.09], ["Si", 0.7623, 0.2412, 0.0901], ["Si", 0.5033, 0.4936, 0.0914], ["Si", 0.75, 0.7518, 0.0906], ["Si", 0.127, 0.37, 0.0416], ["Si", 0.3808, 0.1244, 0.0456], ["Si", 0.1319, 0.8807, 0.0392], ["Si", 0.3674, 0.6237, 0.0528], ["Si", 0.642, 0.3711, 0.0473], ["Si", 0.8829, 0.1189, 0.0388], ["Si", 0.6222, 0.8661, 0.0425], ["Si", 0.8684, 0.6254, 0.0446], ["Si", 0.0399, 0.218, 0.9932], ["Si", 0.2509, 0.0282, 0.9936], ["Si", 0.0126, 0.7303, 0.0001], ["Si", 0.2305, 0.5307, 0.0027], ["Si", 0.5295, 0.2336, 0.0046], ["Si", 0.7289, 0.0082, 0.9964], ["Si", 0.505, 0.7122, 0.004], ["Si", 0.7242, 0.5206, 0.9982], ["N", 0.3223, 0.1434, 0.6465], ["Ti", 0.6292, 0.9221, 0.6822], ["O", 0.516, 0.5209, 0.8892], ["O", 0.773, 0.447, 0.5579], ["O", 0.8621, 0.9651, 0.8575], ["N", 0.9569, 0.086, 0.6823], ["N", 0.9306, 0.2886, 0.8448], ["Hf", 0.0696, 0.6553, 0.7122], ["N", 0.9043, 0.8982, 0.6111], ["Ti", 0.2843, 0.8498, 0.5524], ["O", 0.7665, 0.8003, 0.6958], ["O", 0.2129, 0.7564, 0.9048], ["O", 0.6771, 0.5221, 0.7292], ["N", 0.7587, 0.1823, 0.5839], ["N", 0.1192, 0.6242, 0.9803], ["Ti", 0.1339, 0.362, 0.7558], ["O", 0.7714, 0.95, 0.9486], ["O", 0.1234, 0.7729, 0.5749], ["N", 0.3318, 0.9888, 0.9446], ["O", 0.6398, 0.3544, 0.7961], ["Ti", 0.3923, 0.2673, 0.6055], ["N", 0.1936, 0.5242, 0.7464], ["O", 0.4203, 0.5639, 0.7244], ["Hf", 0.1287, 0.1685, 0.6646], ["O", 0.0093, 0.0528, 0.5041], ["O", 0.7858, 0.4056, 0.6441], ["Ti", 0.8336, 0.5726, 0.8979], ["N", 0.5814, 0.5823, 0.9849], ["O", 0.9188, 0.0304, 0.7645], ["O", 0.0119, 0.2841, 0.5533], ["O", 0.1971, 0.2133, 0.4902], ["O", 0.5597, 0.5959, 0.5861], ["N", 0.0711, 0.0694, 0.6049], ["O", 0.9157, 0.5857, 0.7565], ["O", 0.595, 0.8837, 0.6234], ["Ti", 0.2487, 0.0836, 0.9007], ["O", 0.4772, 0.3226, 0.7279], ["Ti", 0.131, 0.1291, 0.5366], ["Hf", 0.7105, 0.9723, 0.8088], ["N", 0.3115, 0.7931, 0.7638], ["Ti", 0.3247, 0.6052, 0.7807], ["O", 0.2352, 0.7318, 0.5044], ["O", 0.5202, 0.3096, 0.5585], ["O", 0.6856, 0.2605, 0.8891], ["Ti", 0.816, 0.1165, 0.7216], ["Ti", 0.6036, 0.1585, 0.5453], ["O", 0.322, 0.4983, 0.9607], ["O", 0.619, 0.1143, 0.9794], ["Ti", 0.8478, 0.3086, 0.5355], ["O", 0.699, 0.766, 0.5118], ["Ti", 0.0794, 0.662, 0.9187], ["N", 0.494, 0.3024, 0.9548], ["Ti", 0.4327, 0.0318, 0.8312], ["N", 0.9263, 0.5916, 0.6682], ["Ti", 0.039, 0.943, 0.7304], ["N", 0.5614, 0.5223, 0.4955], ["Ti", 0.303, 0.4954, 0.6896], ["O", 0.7356, 0.0777, 0.6621], ["O", 0.9526, 0.7107, 0.8618], ["N", 0.0511, 0.7902, 0.7677], ["Ti", 0.9206, 0.7107, 0.8006], ["O", 0.5398, 0.2511, 0.6505], ["O", 0.2219, 0.6627, 0.8241], ["N", 0.2301, 0.2584, 0.719], ["O", 0.0057, 0.5101, 0.9006], ["O", 0.0887, 0.1299, 0.8804], ["O", 0.3709, 0.3766, 0.466], ["Hf", 0.9641, 0.1032, 0.8295], ["O", 0.2766, 0.9004, 0.6172], ["Ti", 0.4117, 0.1831, 0.7031], ["Ti", 0.3138, 0.322, 0.8413], ["O", 0.2443, 0.2573, 0.5733], ["O", 0.7856, 0.4929, 0.9493], ["O", 0.7159, 0.2301, 0.4995], ["Ti", 0.8393, 0.8415, 0.9066], ["O", 0.4294, 0.7644, 0.9613], ["O", 0.4861, 0.0942, 0.5851], ["Ti", 0.8594, 0.5336, 0.6107], ["O", 0.5482, 0.6219, 0.7972], ["N", 0.5385, 0.8015, 0.7143], ["Ti", 0.1264, 0.3821, 0.5855], ["N", 0.1554, 0.1327, 0.9693], ["Ti", 0.4129, 0.9982, 0.6284], ["O", 0.3489, 0.3992, 0.6385], ["Ti", 0.5391, 0.4399, 0.764], ["O", 0.2429, 0.0004, 0.5359], ["Ti", 0.5938, 0.4695, 0.5483], ["O", 0.1206, 0.0035, 0.7964], ["O", 0.2257, 0.5075, 0.5583], ["O", 0.5896, 0.0308, 0.8625], ["Ti", 0.1215, 0.6196, 0.5403], ["O", 0.1792, 0.0253, 0.7133], ["O", 0.3823, 0.883, 0.4686], ["Hf", 0.6131, 0.7599, 0.5707], ["O", 0.97, 0.2872, 0.952], ["Hf", 0.6597, 0.7001, 0.7493], ["O", 0.0873, 0.3394, 0.6416], ["O", 0.7844, 0.6826, 0.6044], ["O", 0.5318, 0.9134, 0.7953], ["Hf", 0.5559, 0.1623, 0.9121], ["N", 0.3865, 0.0913, 0.7699], ["O", 0.5471, 0.0536, 0.4997], ["O", 0.2093, 0.6117, 0.6676], ["Ti", 0.0856, 0.8931, 0.6186], ["O", 0.8746, 0.8789, 0.4701], ["N", 0.0399, 0.8224, 0.6778], ["Ti", 0.5829, 0.6528, 0.8615], ["O", 0.4758, 0.771, 0.8717], ["N", 0.7253, 0.7174, 0.8951], ["N", 0.1812, 0.2626, 0.8056], ["Hf", 0.8412, 0.4504, 0.7103], ["Ti", 0.7615, 0.3127, 0.8395], ["N", 0.3898, 0.1775, 0.8709], ["O", 0.4454, 0.8237, 0.5572], ["O", 0.2254, 0.3767, 0.8855], ["Ti", 0.3577, 0.8318, 0.9125], ["Ti", 0.8731, 0.7663, 0.6527], ["O", 0.9781, 0.3451, 0.7351], ["Ti", 0.2039, 0.8261, 0.8086], ["O", 0.7552, 0.272, 0.7086], ["N", 0.4754, 0.0165, 0.6894], ["N", 0.7708, 0.7893, 0.7939], ["Ti", 0.7, 0.2456, 0.6455], ["O", 0.7741, 0.15, 0.8079], ["O", 0.3873, 0.4453, 0.8045], ["N", 0.8806, 0.3675, 0.4745], ["O", 0.7672, 0.4943, 0.8521], ["Ti", 0.8915, 0.0631, 0.6192], ["Ti", 0.4343, 0.907, 0.7439], ["O", 0.0432, 0.561, 0.4919], ["O", 0.6938, 0.0069, 0.7398], ["N", 0.9541, 0.7607, 0.9461], ["Ti", 0.2226, 0.1237, 0.7681], ["Hf", 0.0467, 0.3252, 0.8952], ["O", 0.0069, 0.5271, 0.5804], ["Ti", 0.4808, 0.4743, 0.9465], ["N", 0.2976, 0.9523, 0.8562]]}, "definitions": "The barrier for holes is the channel's valence edge less the insulator's, and that for electrons is the insulator's conduction edge less the channel's. By our own rule, the glass's valence edge passes over one filled level for every 20 anions, which in oxides usually puts it 0.2 to 0.7 eV under the highest, and with nitrogen can put it further. Its conduction edge passes over up to as many empty levels that are spread over fewer than ten atoms.", "notes_on_the_results": {"why_null": "Most of this design's stacks have no gap, so charge can cross their interfaces and pin the line-up. The mean barriers are left null, as are those of each stack with no gap."}, "run_times": ["r²SCAN and HSE06 on the channel's crystal in our DFT code (8 atoms): 26 s on 16 vCPUs (Intel Xeon).", "melt, quench and vibrations of the glass with PET-MAD, 6 runs (107 atoms): 1,884 to 1,922 s each on 4 vCPUs (AMD EPYC).", "r²SCAN relaxation of the glass in our DFT code, with no result: 953 s on 16 vCPUs (Intel Xeon).", "r²SCAN relaxation of the glass in our DFT code, 5 runs (107 atoms): 453 to 634 s each on 16 vCPUs (Intel Xeon).", "levels of the glass in our DFT code, once with HSE06 and twice with dielectric-dependent PBE0, 5 runs (107 atoms): 403 to 906 s each on 16 vCPUs (AMD EPYC, Intel Xeon).", "melt and quench of the insulator on the channel with PET-MAD, 10 runs (225 atoms): 526 to 1,577 s each on 16 vCPUs (AMD EPYC, Intel Xeon).", "r²SCAN relaxation of the stack in our DFT code, 10 runs (225 atoms): 147 to 500 s each on 16 vCPUs (Intel Xeon)."]}